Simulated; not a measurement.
{"formula": "GaMoF6", "space_group": "R-3", "property": "lattice thermal conductivity", "of": {"temperature_K": 300}, "method": {"name": "the phonons' Boltzmann equation with three-phonon, four-phonon and isotope scattering but none by spins, and wave-like tunnelling between branches, on forces from r²SCAN+U", "program": "The DFT code, phono3py 4.13 and FourPhonon 1.3, with our own scripts for the force constants", "known_error": "In our test of r²SCAN near 300 K on 44 crystals that are bonded in three dimensions, it lay typically 13% above single crystals' measured values and 50% above polycrystals', and one in ten was off by a factor of 2. None of those was a metal or a magnet, or held hydrogen."}, "notes": ["The conductivity is a mean over directions, for the perfect lattice as it is at 0 K, whether or not that survives to this temperature.", "The force constants were fitted to the forces in 170 randomly displaced supercells, with Born charges found by perturbation theory with PBEsol+U, on the crystal as relaxed in that, with a U of 4.38 eV on Mo.", "The forces are those of the ferromagnetic state that was calculated, at 0 K. Heat that the spins carry is left out, and so is their scattering of phonons. That scattering would lower the lattice's part, above all where the spins are disordered. In our test at 300 K, MnF₂, MnO and MnTe, and NiO and Fe₂O₃ with a U, came out at 0.7 to 1.4 times their measured conductivities, but Cr₂O₃ at 3.4 times.", "The strongest bonds set the cubic forces' share, which says little of a loosely held atom.", "The carriers' medians are weighted by the heat that each mode carries, and that of the free path needn't be the product of the other two. These medians follow whichever modes still carry the heat, so more scattering can raise them.", "Branches are counted from the lowest at each wavevector.", "The phonons' mesh has 1,089 wavevectors, and a listed mode's share of the heat is that of all its equivalent wavevectors together. The modes nearest Γ also stand for the longer waves that the mesh misses, so their shares, and those of the lowest frequencies, depend on the mesh.", "Tunnelling between branches is in the conductivity, and is left out of the shares of the heat and of the medians.", "The crystal is taken as perfectly ordered, and any mixing of its elements on one kind of site, as in a solid solution, would usually lower the conductivity, and greatly if their masses differ widely.", "The heat capacity and the diffusivity too are the vibrations' alone.", "Wavevectors q are in the reciprocal axes of the conventional cell.", "The remaining notes are on the crystal's structure and ground state.", "The gap in r²SCAN+U may be too narrow, but a U on Mo or W can also open a gap in a crystal that is really a metal.", "r²SCAN+U can choose the wrong magnetic order, or give one to a crystal that really has none."], "caution": "The crystal's structure or ground state is in some doubt; see the notes after the results.", "structure": {"cell": {"a": 5.059, "c": 13.78}, "sites": [["Ga", "3a", 0, 0, 0], ["Mo", "3b", 0, 0, 0.5], ["F", "18f", 0.0181, 0.3748, 0.746]], "relaxed_in": "r²SCAN+U (U = 2.7 eV on Mo)", "starting_structure": "a calculated one, made by putting other elements into a structure from the Materials Project or the Crystallography Open Database and relaxing it with the learned potential PET-OMat"}, "values": {"conductivity_W_per_m_K": 10, "conductivity_by_axis_W_per_m_K": {"a": 9.1, "b": 9.1, "c": 13}, "isotopically_pure_conductivity_W_per_m_K": 10, "conductivity_in_100_nm_grains_W_per_m_K": 7.2, "conductivity_by_axis_within_one_100_nm_grain_W_per_m_K": {"a": 6.4, "b": 6.4, "c": 8.9}, "frequency_below_which_heat_is_carried_in_100_nm_grains_cm-1": {"50%": 78, "90%": 190}, "percent_of_heat_by_the_lowest_three_branches_in_100_nm_grains": 82, "lattice_thermal_diffusivity_mm2_per_s": 3.9, "isochoric_heat_capacity_MJ_per_m3_K": 2.67, "heat_carriers": {"median_free_path_nm": 32, "median_speed_km_per_s": 3.5, "median_lifetime_ps": 9.3, "percent_of_heat_capacity_that_carries_half_the_heat": 1.9}, "frequency_below_which_heat_is_carried_cm-1": {"50%": 63, "90%": 157}, "percent_of_heat_by_frequency_cm-1": {"0 to 50": 39, "50 to 100": 41, "100 to 150": 9, "150 to 200": 4, "200 to 250": 1, "250 to 300": 1, "over 300": 4}, "percent_of_heat_by_branch": {"1": 38, "2": 34, "3": 16, "4": 1, "5": 1, "6": 2, "7 to 24": 9}, "modes_that_carry_the_most_heat": [{"branch": 1, "at": "q = (1/11, 0, 0)", "equivalent_wavevectors": 6, "frequency_cm-1": 16, "speed_km_per_s": 4.0, "lifetime_ps": 75, "percent_of_heat": 4.5}, {"branch": 2, "at": "q = (1/11, 0, 0)", "equivalent_wavevectors": 6, "frequency_cm-1": 21, "speed_km_per_s": 4.7, "lifetime_ps": 54, "percent_of_heat": 4.4}, {"branch": 2, "at": "q = (0, 1/11, 1/3)", "equivalent_wavevectors": 6, "frequency_cm-1": 27, "speed_km_per_s": 4.0, "lifetime_ps": 48, "percent_of_heat": 2.8}, {"branch": 3, "at": "q = (1/11, 0, 0)", "equivalent_wavevectors": 6, "frequency_cm-1": 31, "speed_km_per_s": 5.3, "lifetime_ps": 24, "percent_of_heat": 2.4}, {"branch": 1, "at": "q = (0, 1/11, 1/3)", "equivalent_wavevectors": 6, "frequency_cm-1": 22, "speed_km_per_s": 2.8, "lifetime_ps": 50, "percent_of_heat": 1.4}, {"branch": 2, "at": "q = (2/11, −1/11, 1/3)", "equivalent_wavevectors": 6, "frequency_cm-1": 44, "speed_km_per_s": 4.7, "lifetime_ps": 18, "percent_of_heat": 1.1}, {"branch": 2, "at": "q = (1/11, 0, 1/3)", "equivalent_wavevectors": 6, "frequency_cm-1": 42, "speed_km_per_s": 4.5, "lifetime_ps": 14, "percent_of_heat": 1.1}, {"branch": 2, "at": "q = (1/11, 1/11, 1/3)", "equivalent_wavevectors": 6, "frequency_cm-1": 34, "speed_km_per_s": 4.0, "lifetime_ps": 23, "percent_of_heat": 1.0}], "heat_capacity_weighted_anharmonic_linewidth_percent_of_frequency": 2.1, "cubic_forces_at_classical_thermal_displacements_percent_of_harmonic": 18, "four_phonon_percent_of_heat_carrying_phonons_scattering": 9, "tunnelling_percent_of_conductivity": 3}, "ground_state": {"method": "r²SCAN+U", "program": "dft", "energy_above_hull_meV_per_atom": 0, "magnetic_order": "ferromagnetic", "kind_of_order_is_decided_in_this_method": false}, "notes_on_the_results": {"notes": ["The conductivity would be 10% higher without four-phonon scattering, and 1% lower in the relaxation-time approximation.", "Our own correction for the longest sound waves, which phono3py's mesh samples poorly, gives 9% of the conductivity.", "The grains' walls are taken to scatter every phonon. The conductivity in grains includes 0.35 W/(m K) of tunnelling, which was calculated again with the walls' scattering added to the modes' widths. The values by axis within one grain include tunnelling.", "Tunnelling isn't calculated again for the mean values without four-phonon scattering and with one isotope of each element, but is held at 0.35 W/(m K).", "By the fitted force constants, the lowest optical mode at Γ is 140 cm⁻¹, with 100% of its kinetic energy on F; and the lowest mode of the waves that double the cell, at q = (0, 1/2, 1), is 76 cm⁻¹, with 40% of its kinetic energy on Mo, 32% on F and 28% on Ga. A mode can be low because its atoms are heavy, so these shares needn't show which atom is held most loosely.", "A separate calculation of its harmonic spectrum, by frozen waves, found no imaginary mode at its own wavevectors.", "The remaining notes are on the crystal's structure and ground state.", "The magnetic order is undecided, since the lowest states are too close to rank with confidence.", "The gap depends on the order: in r²SCAN+U and on the same k-points, another state, with opposed spins and no net moment, has a gap that is 0.12 eV wider."]}, "run_times": {"this_property": ["Drawing of randomly displaced supercells: 1 s on 4 vCPUs (AMD EPYC).", "r²SCAN+U single point, 114 runs (spin-polarised): from 9 s (24 atoms, 24 k-points) to 23 s (40 atoms, 12 k-points) on 16 vCPUs, summing to 24 min.", "r²SCAN+U single point, 60 runs (spin-polarised): from 16 s (24 atoms, 12 k-points) to 30 s (40 atoms, 6 k-points) on 4 vCPUs (AMD EPYC), summing to 21 min.", "PBEsol+U single point, 2 runs (8 atoms, spin-polarised): 6 s (98 k-points) and 14 s (432 k-points) on 4 vCPUs (AMD EPYC).", "PBEsol+U relaxation (8 atoms, 98 k-points, spin-polarised, 6 steps): 12 s on 4 vCPUs (AMD EPYC).", "PBEsol+U single point with band energies, 2 runs (8 atoms, 432 k-points, spin-polarised): 14 s (bands at 10 k-points) and 18 s (bands at 91 k-points) on 4 vCPUs (AMD EPYC).", "PBEsol+U DFPT permittivity and Born charges with their ground state (8 atoms, 98 k-points, further k-points of its own for the field's response, spin-polarised): 13 s on 16 vCPUs (AMD EPYC).", "phono3py and FourPhonon, phonon Boltzmann transport with three-phonon scattering and randomly sampled four-phonon processes, after a fit of force constants to given forces (8 atoms, 1,089 three-phonon q-points): 4.0 min on 16 vCPUs (AMD EPYC).", "Together these used 9.0 vCPU-hours."]}}